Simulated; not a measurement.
{"formula": "Na2S2O3", "space_group": "P2_1/c", "property": "electric field gradients and quadrupole couplings", "method": {"name": "r²SCAN", "program": "dft", "known_error": "In our tests on 74 crystals, 83 quadrupole couplings of various elements lay typically 10% from the measured ones, and within 25% four times in five, though small ones can be far off."}, "notes": ["The gradients are for atoms at rest. Vzz is the tensor's principal value of largest size. A coupling is the size of eQVzz/h, for the isotope's tabulated quadrupole moment Q (Stone, IAEA, INDC(NDS)-0833, 2021). A site's number counts its element's sites in the structure's order.", "The remaining notes are on the crystal's structure and ground state.", "The gap in r²SCAN is typically 20 to 30% too narrow, by our tests."], "values": {"sites": {"Na1": {"Vzz_1e21_V_per_m2": -0.34, "asymmetry": 0.57, "Vzz_axis": "at 75° to its shortest bond (to O)", "isotope": "23Na", "quadrupole_coupling_size_MHz": 0.853, "highest_NQR_line_MHz": 0.449}, "Na2": {"Vzz_1e21_V_per_m2": 0.84, "asymmetry": 0.13, "Vzz_axis": "at 90° to its shortest bond (to O)", "isotope": "23Na", "quadrupole_coupling_size_MHz": 2.12, "highest_NQR_line_MHz": 1.06}, "S1": {"Vzz_1e21_V_per_m2": -1.18, "asymmetry": 0.28, "isotope": "33S", "quadrupole_coupling_size_MHz": 1.98, "highest_NQR_line_MHz": 1.0}, "S2": {"Vzz_1e21_V_per_m2": 26.2, "asymmetry": 0.06, "isotope": "33S", "quadrupole_coupling_size_MHz": 43.9, "highest_NQR_line_MHz": 22.0}, "O1": {"Vzz_1e21_V_per_m2": 13.3, "asymmetry": 0.1, "isotope": "17O", "quadrupole_coupling_size_MHz": 8.25, "highest_NQR_line_MHz": 2.47}, "O2": {"Vzz_1e21_V_per_m2": 13.2, "asymmetry": 0.04, "isotope": "17O", "quadrupole_coupling_size_MHz": 8.15, "highest_NQR_line_MHz": 2.45}, "O3": {"Vzz_1e21_V_per_m2": 13.3, "asymmetry": 0.0, "isotope": "17O", "quadrupole_coupling_size_MHz": 8.23, "highest_NQR_line_MHz": 2.47}}}, "structure": {"cell": {"a": 8.48, "b": 8.077, "c": 6.4, "beta": 96.81}, "sites": [["Na", "4e", 0.0464, 0.1967, 0.1236], ["Na", "4e", 0.4177, 0.6261, 0.7046], ["S", "4e", 0.2331, 0.5479, 0.2044], ["S", "4e", 0.2883, 0.1047, 0.4753], ["O", "4e", 0.1182, 0.0372, 0.824], ["O", "4e", 0.1634, 0.7041, 0.1163], ["O", "4e", 0.3834, 0.5857, 0.3394]], "relaxed_in": "r²SCAN", "starting_structure": "a measured one from the Crystallography Open Database"}, "ground_state": {"method": "r²SCAN", "program": "dft", "energy_above_hull_meV_per_atom": 44, "magnetic_order": "none"}, "run_times": {"this_property": ["r²SCAN single point with electric field gradients (28 atoms, 90 k-points): 9 s on 16 vCPUs (AMD EPYC)."]}}